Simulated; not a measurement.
{"subject": "A step of wet etching: the Si–N bond of Si(OH)₃–N(CH₃)SiH₃, attacked in water by H₃PO₄, with 3 further water molecules", "context": "The cluster is a free molecule that stands for one site of SiCN, with no lattice to hold it. The etchant is met in hot phosphoric acid. Clusters and etchants are crossed systematically, so this needn't be a workable etch, and one step's rate isn't a film's etch rate.", "cluster_smiles": "C[N:2]([SiH3])[Si:1](O)(O)O", "etchant_smiles": "[OH:3]P(O)(O)=O", "numbered_atoms": "1 is the centre, 2 leaves it, and 3 or an atom like it attacks. Protons on N, O, S and halogens are free to move, so the names are of the starting forms.", "total_charge": 0, "method": {"search": "A learned potential (OrbMol-v2), with a correction for the solvent that we fitted to DFT, searched at random for the complexes, intermediates and saddles, with protons passing directly or by way of the other molecules. It kept only paths on which the named etchant breaks the named bond, though a water may bind the centre too, and which leave the cluster's other bonds whole. So an attack by another of the molecules, on another bond or on a capping group may be faster. Most of that search ran on a quicker network that we taught to copy the potential, which then refined the lowest. All structures are closed shells, so no path by way of radicals, or of the solid's own electrons and holes, was searched.", "structures_and_vibrations": "B3LYP-D4 in PySCF, in a C-PCM continuum of water with SMD's radii (but at least 2 Å for metals), then converged the lowest candidates, followed each saddle downhill to both its ends by relaxations in short steps, and gave the vibrations, by differences of its forces. Its basis is def2-SVP on H to F, and def2-TZVP on heavier atoms without the main groups' f functions, with diffuse functions on N, chalcogens and halogens. Every structure, vibration and energy here is from DFT or beyond. ", "energies": "Final energies are single points by PySCF, in the def2-TZVPD basis with density fitting, in SMD's continuum of water at 25 °C, with SMD18's radii for Br and I and at least 2 Å for each metal. Elements past Kr have def2's scalar-relativistic core potentials, and there is no other relativity, no spin–orbit coupling and no counterpoise correction. The second continuum is C-PCM, with 1.2 times the van der Waals radii (1.32 Å for H, and at least 2.4 Å for metals) and no surface tensions. The values in a vacuum are on the same structures. There most ions with two or more negative charges don't bind their last electrons, which only the basis holds in. CCSD(T) is a composite estimate of its basis limit in a vacuum, with ωB97M-V's solvation energy added: Hartree–Fock in quadruple zeta, MP2's correlation extrapolated from triple and quadruple zeta (both by PySCF), and Psi4's DLPNO-CCSD(T) less its local MP2 in triple zeta, with its normal cut-offs, but for a tight one on pairs and looser ones on triples. The bases are jun-cc-pV(n+d)Z for H, B to F and Al to Cl, cc-pwCVnZ for the d block, and aug-cc-pwCVnZ less its highest diffuse shell for the heavier p block, with core potentials from Cu on. The d block's outer cores and the heavier p block's d shells are correlated, and other cores are frozen. On 14 small reactions of ours, the local approximation was 0.014 eV (0.6% of their mean size) from canonical CCSD(T) on average, and at most 0.04 eV (3%), and bound every complex a little too weakly.", "charges_and_bond_orders": "Charges, Wiberg's bond orders (both in intrinsic atomic orbitals) and frontier levels are ωB97M-V's in SMD. Atoms are numbered by their lines in that point's own structure, and angles are in degrees.", "free_energies": "A free energy adds to each method's energy the zero-point and thermal terms of a rigid rotor and harmonic oscillator, with Grimme's free-rotor entropy for soft modes, at 1 mol/L. Each state is the lowest arrangement that was found for it, with no symmetry number or entropy of conformers, so values are for one bond. Changes of conformer and of hydrogen bonds, the moves of protons away from an intermediate's centre or within the reactants' and products' complexes, and a metal's uptake of water are all taken to be fast.", "barriers_and_rates": "The barrier is the largest rise in free energy along the path, from the separate reactants, their complex, or any intermediate that is reached before that rise's top. B3LYP-D4, with estimated thermal terms, judges which minima off the path are so reached. But where such a minimum seemed deep enough to raise the barrier, and its way in lay within about 30 kJ/mol of that top, ωB97M-V at 25 °C settles it for all methods. Every method's barrier is along the path that is lowest by ωB97M-V, which needn't be its own lowest. Rates are Eyring's, with no tunnelling or recrossing. The continuum is that of pure water at 25 °C at every temperature, which is a rough stand-in for a hot or concentrated bath, and its own entropy is counted in the energy. Bringing molecules together costs a gas's entropy here, so a barrier from the separate reactants probably grows too fast with temperature, by roughly 15 kJ/mol in 100 K, and these rates give no reliable activation energy."}, "known_errors": "These calculations missed their check against measurements, in every method. On 31 measured rates of molecules in water, ωB97M-V's barriers are 13 kJ/mol (17%) off on average, which is over a hundredfold in rate. It orders 49 of 53 clearly different pairs of molecules' rates rightly, but its differences are about as far off as the measured ones are large. Against 19 etch rates of Si, Ge and their compounds, each taken as one site's barrier, it's 27 kJ/mol (30%) off, and orders only 16 of 21 clear pairs rightly, so it doesn't predict selectivities. Its 22 activation energies are 30 kJ/mol (51%) too low on average. No molecule tested an oxidation, fluoride's attack on Si, or any bond of Si or Ge but Si–O, and nothing tested HfO₂, ZrO₂, a low-k film or any III–V compound but AlN. For Si–N bonds, ωB97M-V's barriers are 38 kJ/mol (40%) too low on average against six etch rates of silicon nitride, and they wrongly make it faster than silica in dilute HF. In our own tests, three new searches in place of the one, with an earlier and less thorough way of following them up, moved 102 barriers by 4 kJ/mol (6%) on average, 13 of them by over 10, and by at most 26. Converging and vibrating the structures again in a triple-zeta basis on every atom moved 21 smaller cases' barriers by 1.2 kJ/mol (1.4%) on average, and by at most 4. The forces leave out the grid's response. Adding it, on a finer grid, moved 34 structures' free energies by 0.3 kJ/mol on average (0.4% of a typical barrier), and by at most 3.", "separate_reactants": {"about": "The zero of every level is the cluster alone at 1 mol/L, and the etchant together with its waters at 1 mol/L, each in the continuum.", "cluster": {"centre": "Si4", "centre's_charge": 1.9, "centre's_neighbours": [{"atoms": "Si4–N2", "group": "N(C)(Si), which leaves", "length_ang": 1.706, "bond_order": 0.76, "charge": -1.04, "hydrogen_bonds_accepted": 0}, {"atoms": "Si4–O5", "group": "OH", "length_ang": 1.644, "bond_order": 0.74, "charge": -0.92, "hydrogen_bonds_accepted": 0, "angle_from_the_leaving_atom": 114}, {"atoms": "Si4–O6", "group": "OH", "length_ang": 1.641, "bond_order": 0.74, "charge": -0.91, "hydrogen_bonds_accepted": 0, "angle_from_the_leaving_atom": 111}, {"atoms": "Si4–O7", "group": "OH", "length_ang": 1.643, "bond_order": 0.74, "charge": -0.92, "hydrogen_bonds_accepted": 0, "angle_from_the_leaving_atom": 108}], "highest_filled_eV": -9.445, "lowest_empty_eV": 0.72}, "etchant_with_its_waters": {"molecules": "H₃PO₄ + 3 H₂O", "highest_filled_eV": -11.023, "imaginary_modes_counted_as_real_per_cm": ["14i"]}}, "mechanism": "associative: the centre takes a new group, and the bond breaks afterwards", "lowest_path_found": [{"point": "the reactants' complex", "molecules": "Si₂CH₁₀NO₃⁺ + H₂PO₄⁻ + 3 H₂O", "free_energy_at_25_C_kJ_per_mol": {"ωB97M-V": 12.9, "PBE0-D3(BJ)": 3.2, "r²SCAN-D4": 0.7, "LC-ωPBE-D3(BJ)": 9.6, "ωB97M-V in C-PCM": 10.9}, "energy_without_thermal_terms_by_ωB97M-V_kJ_per_mol": -62.3, "centre": "Si4", "centre's_charge": 1.92, "centre's_neighbours": [{"atoms": "Si4–N2", "group": "NH(C)(Si), which leaves", "length_ang": 1.841, "bond_order": 0.53, "charge": -0.83, "hydrogen_bonds_accepted": 0}, {"atoms": "Si4–O5", "group": "OH", "length_ang": 1.621, "bond_order": 0.79, "charge": -0.9, "hydrogen_bonds_accepted": 0, "angle_from_the_leaving_atom": 108}, {"atoms": "Si4–O6", "group": "OH", "length_ang": 1.608, "bond_order": 0.81, "charge": -0.93, "hydrogen_bonds_accepted": 0, "angle_from_the_leaving_atom": 105}, {"atoms": "Si4–O7", "group": "OH", "length_ang": 1.609, "bond_order": 0.83, "charge": -0.92, "hydrogen_bonds_accepted": 0, "angle_from_the_leaving_atom": 107}]}, {"point": "saddle 1", "what": "Between the two ends of its descents, Si4–O12 forms.", "unstable_mode_per_cm": "67i", "that_mode_mostly_changes": ["Si4–O12"], "free_energy_at_25_C_kJ_per_mol": {"ωB97M-V": 31.6, "PBE0-D3(BJ)": 31.3, "r²SCAN-D4": 26.7, "LC-ωPBE-D3(BJ)": 32.9, "ωB97M-V in C-PCM": 28.8}, "energy_without_thermal_terms_by_ωB97M-V_kJ_per_mol": -48.6, "centre": "Si4", "centre's_charge": 1.87, "centre's_neighbours": [{"atoms": "Si4–N2", "group": "NH(C)(Si), which leaves", "length_ang": 1.874, "bond_order": 0.51, "charge": -0.79, "hydrogen_bonds_accepted": 0}, {"atoms": "Si4–O5", "group": "OH", "length_ang": 1.617, "bond_order": 0.79, "charge": -0.92, "hydrogen_bonds_accepted": 0, "angle_from_the_leaving_atom": 99}, {"atoms": "Si4–O6", "group": "OH", "length_ang": 1.634, "bond_order": 0.77, "charge": -0.91, "hydrogen_bonds_accepted": 0, "angle_from_the_leaving_atom": 96}, {"atoms": "Si4–O7", "group": "OH", "length_ang": 1.62, "bond_order": 0.8, "charge": -0.92, "hydrogen_bonds_accepted": 0, "angle_from_the_leaving_atom": 96}, {"atoms": "Si4–O12", "group": "O(P)", "length_ang": 2.502, "bond_order": 0.16, "charge": -1.06, "hydrogen_bonds_accepted": 0, "angle_from_the_leaving_atom": 174}]}, {"point": "intermediate 1", "what": "an adduct", "molecules": "Si₂CH₁₂PNO₇ + 3 H₂O", "free_energy_at_25_C_kJ_per_mol": {"ωB97M-V": -3.5, "PBE0-D3(BJ)": 0.0, "r²SCAN-D4": -4.0, "LC-ωPBE-D3(BJ)": -2.2, "ωB97M-V in C-PCM": -6.4}, "energy_without_thermal_terms_by_ωB97M-V_kJ_per_mol": -81.1, "centre": "Si4", "centre's_charge": 1.85, "centre's_neighbours": [{"atoms": "Si4–N2", "group": "NH(C)(Si), which leaves", "length_ang": 2.025, "bond_order": 0.38, "charge": -0.79, "hydrogen_bonds_accepted": 0}, {"atoms": "Si4–O5", "group": "OH", "length_ang": 1.654, "bond_order": 0.71, "charge": -0.91, "hydrogen_bonds_accepted": 0, "angle_from_the_leaving_atom": 84}, {"atoms": "Si4–O6", "group": "OH", "length_ang": 1.665, "bond_order": 0.7, "charge": -0.92, "hydrogen_bonds_accepted": 0, "angle_from_the_leaving_atom": 87}, {"atoms": "Si4–O7", "group": "OH", "length_ang": 1.647, "bond_order": 0.75, "charge": -0.94, "hydrogen_bonds_accepted": 0, "angle_from_the_leaving_atom": 87}, {"atoms": "Si4–O12", "group": "O(P)", "length_ang": 1.802, "bond_order": 0.51, "charge": -0.97, "hydrogen_bonds_accepted": 0, "angle_from_the_leaving_atom": 177}], "imaginary_modes_counted_as_real_per_cm": ["4i"]}, {"point": "saddle 2", "what": "Between the two ends of its descents, Si4–N2 breaks.", "unstable_mode_per_cm": "134i", "that_mode_mostly_changes": ["N2–Si4"], "free_energy_at_25_C_kJ_per_mol": {"ωB97M-V": 8.2, "PBE0-D3(BJ)": 11.3, "r²SCAN-D4": 5.9, "LC-ωPBE-D3(BJ)": 12.9, "ωB97M-V in C-PCM": 5.7}, "energy_without_thermal_terms_by_ωB97M-V_kJ_per_mol": -66.5, "centre": "Si4", "centre's_charge": 1.89, "centre's_neighbours": [{"atoms": "Si4–N2", "group": "NH(C)(Si), which leaves", "length_ang": 2.437, "bond_order": 0.19, "charge": -0.82, "hydrogen_bonds_accepted": 0}, {"atoms": "Si4–O5", "group": "OH", "length_ang": 1.636, "bond_order": 0.75, "charge": -0.91, "hydrogen_bonds_accepted": 0, "angle_from_the_leaving_atom": 78}, {"atoms": "Si4–O6", "group": "OH", "length_ang": 1.647, "bond_order": 0.74, "charge": -0.9, "hydrogen_bonds_accepted": 0, "angle_from_the_leaving_atom": 86}, {"atoms": "Si4–O7", "group": "OH", "length_ang": 1.632, "bond_order": 0.77, "charge": -0.94, "hydrogen_bonds_accepted": 0, "angle_from_the_leaving_atom": 80}, {"atoms": "Si4–O12", "group": "O(P)", "length_ang": 1.723, "bond_order": 0.57, "charge": -0.97, "hydrogen_bonds_accepted": 0, "angle_from_the_leaving_atom": 178}], "other_imaginary_modes_counted_as_real_per_cm": ["109i"]}, {"point": "the products' complex", "molecules": "SiH₄PO₇⁻ + SiCH₈N⁺ + 3 H₂O", "free_energy_at_25_C_kJ_per_mol": {"ωB97M-V": -52.1, "PBE0-D3(BJ)": -60.5, "r²SCAN-D4": -62.8, "LC-ωPBE-D3(BJ)": -54.7, "ωB97M-V in C-PCM": -51.5}, "energy_without_thermal_terms_by_ωB97M-V_kJ_per_mol": -130.9, "centre": "Si4", "centre's_charge": 1.95, "centre's_neighbours": [{"atoms": "Si4–N2", "group": "NH₂(C)(Si), which leaves", "length_ang": 3.738, "bond_order": 0, "charge": -0.64, "hydrogen_bonds_accepted": 0}, {"atoms": "Si4–O5", "group": "OH", "length_ang": 1.631, "bond_order": 0.75, "charge": -0.93, "hydrogen_bonds_accepted": 1}, {"atoms": "Si4–O6", "group": "OH", "length_ang": 1.622, "bond_order": 0.79, "charge": -0.93, "hydrogen_bonds_accepted": 0}, {"atoms": "Si4–O7", "group": "OH", "length_ang": 1.631, "bond_order": 0.76, "charge": -0.91, "hydrogen_bonds_accepted": 0}, {"atoms": "Si4–O12", "group": "O(P)", "length_ang": 1.652, "bond_order": 0.67, "charge": -1.0, "hydrogen_bonds_accepted": 0}]}], "barrier": {"at_25_C_kJ_per_mol": {"ωB97M-V": 31.6, "PBE0-D3(BJ)": 31.3, "r²SCAN-D4": 26.7, "LC-ωPBE-D3(BJ)": 32.9, "ωB97M-V in C-PCM": 28.8}, "range_over_the_methods_kJ_per_mol": 6.2, "that_range_as_percent_of_ωB97M-V's_barrier": 20, "by_ωB97M-V_it_runs": "from the separate reactants to saddle 1", "its_parts_by_ωB97M-V_kJ_per_mol": {"energy_in_a_vacuum": -119.5, "the_continuum": 71.0, "zero_point_energy": 17.6, "thermal_enthalpy": -5.8, "minus_T_times_entropy": 68.3}, "the_same_rise_by_the_structures'_B3LYP-D4_kJ_per_mol": 30.0}, "rates": [{"celsius": 25, "barrier_by_ωB97M-V_kJ_per_mol": 31.6, "log10_of_the_rate_per_second_with_1_mol_per_L_of_etchant": {"ωB97M-V": 7.3, "PBE0-D3(BJ)": 7.3, "r²SCAN-D4": 8.1, "LC-ωPBE-D3(BJ)": 7.0, "ωB97M-V in C-PCM": 7.7}, "log10_of_the_dilute_rate_constant_from_the_separate_reactants_by_ωB97M-V_L_per_mol_s": 7.3}, {"celsius": 80, "barrier_by_ωB97M-V_kJ_per_mol": 44.0, "log10_of_the_rate_per_second_with_1_mol_per_L_of_etchant": {"ωB97M-V": 6.4, "PBE0-D3(BJ)": 6.4, "r²SCAN-D4": 7.1, "LC-ωPBE-D3(BJ)": 6.2, "ωB97M-V in C-PCM": 6.8}}, {"celsius": 160, "barrier_by_ωB97M-V_kJ_per_mol": 62.2, "log10_of_the_rate_per_second_with_1_mol_per_L_of_etchant": {"ωB97M-V": 5.5, "PBE0-D3(BJ)": 5.5, "r²SCAN-D4": 6.0, "LC-ωPBE-D3(BJ)": 5.3, "ωB97M-V in C-PCM": 5.8}}], "net_reaction": {"about": "That bond's reaction with the neutral reagent, between separate molecules in the continuum with no explicit water, each at 1 mol/L but for water, which is pure. Against eight measured equilibria, ωB97M-V's net reactions are 28 kJ/mol (109%) too favourable for the four in which HF replaces a borate's OH, and 6 (47%) off on average for the rest.", "smiles": "CN([SiH3])[Si](O)(O)O + O=P(O)(O)O >> CN[SiH3] + O=P(O)(O)O[Si](O)(O)O", "free_energy_at_25_C_kJ_per_mol": {"ωB97M-V": -36.9, "PBE0-D3(BJ)": -36.3, "r²SCAN-D4": -39.8, "LC-ωPBE-D3(BJ)": -35.3, "CCSD(T)": -37.5, "ωB97M-V in C-PCM": -41.7}, "energy_without_thermal_terms_by_ωB97M-V_kJ_per_mol": -39.7}, "other_saddles_or_held_points": {"about": "These are the structures' own B3LYP-D4 energies, with no thermal terms, above the reactants' complex. None is on the paths above.", "list": [{"between": ["intermediate 1", "an adduct"], "is_a_saddle": true, "energy_kJ_per_mol": 29.6, "changing_bonds_ang": ["O–H 1.25", "O–H 1.44", "O–H 1.16", "O–H 1.06"]}, {"between": ["the products' complex", "an adduct"], "is_a_saddle": true, "energy_kJ_per_mol": 34.6, "changing_bonds_ang": ["N–Si 2.14", "O–H 1.31", "O–H 1.48", "O–H 1.12", "O–H 1.04"]}]}, "starts_in_the_search": 9751, "doubts": ["Some of these results are doubtful; see the notes after them."], "series": ["Si(OH)₃ bound to N, in which what changes is the group that leaves", "Si(OH)₃–N(CH₃)SiH₃ with each etchant"], "structures_ang": {"the separate cluster": ["C -0.378 1.606 0.671", "N -0.130 0.164 0.416", "Si -0.343 -0.855 1.806", "Si 0.340 -0.279 -1.163", "O -0.777 0.086 -2.314", "O 0.600 -1.896 -1.277", "O 1.667 0.607 -1.555", "H -1.318 1.751 1.228", "H 0.442 2.060 1.254", "H -0.470 2.164 -0.272", "H 0.502 -0.369 2.930", "H 0.029 -2.247 1.472", "H -1.755 -0.811 2.272", "H -1.658 -0.310 -2.240", "H 1.299 -2.305 -0.745", "H 1.951 0.633 -2.481"], "the reactants' complex": ["C 0.788 1.444 2.601", "N -0.157 1.330 1.432", "Si -1.837 1.950 1.849", "Si 0.564 1.944 -0.147", "O 0.808 3.541 -0.012", "O -0.604 1.752 -1.235", "O 1.950 1.155 -0.362", "O -1.453 -0.682 -1.581", "P -1.424 -1.682 -0.447", "O -0.983 -3.106 -0.983", "O -2.903 -1.953 0.099", "O -0.607 -1.284 0.759", "O 0.513 -0.871 -3.507", "O 1.431 -2.964 -1.974", "O 2.056 -1.415 0.275", "H 0.957 2.503 2.837", "H 1.742 0.969 2.344", "H 0.354 0.937 3.472", "H -2.137 1.385 3.178", "H -1.753 3.421 1.874", "H -2.746 1.443 0.808", "H 1.583 3.882 0.460", "H -0.970 0.826 -1.396", "H 2.055 0.184 -0.138", "H 0.123 -1.116 -4.359", "H -3.569 -2.102 -0.594", "H -0.309 0.294 1.247", "H -0.251 -0.786 -2.887", "H 1.237 -2.250 -2.628", "H -0.047 -3.114 -1.385", "H 1.845 -2.493 -1.217", "H 1.120 -1.491 0.591", "H 2.621 -1.651 1.026"], "saddle 1": ["C 2.300 2.924 -0.850", "N 2.327 1.497 -0.363", "Si 2.547 1.399 1.466", "Si 0.896 0.472 -1.006", "O -0.317 1.490 -0.682", "O 1.412 0.388 -2.554", "O 1.132 -0.797 -0.027", "O -2.937 -1.726 -0.854", "P -1.498 -2.114 -1.413", "O -0.643 -2.742 -0.337", "O -1.839 -3.290 -2.444", "O -0.869 -0.929 -2.093", "O -2.639 0.603 0.348", "O -1.579 -0.056 2.698", "O -1.382 -2.726 2.262", "H 3.261 3.403 -0.630", "H 2.123 2.935 -1.932", "H 1.491 3.463 -0.342", "H 3.374 2.571 1.815", "H 1.203 1.486 2.064", "H 3.240 0.134 1.757", "H -1.205 1.160 -0.382", "H 0.815 -0.130 -3.119", "H 0.528 -1.590 -0.079", "H -2.929 -0.834 -0.392", "H -2.307 0.407 1.272", "H 3.168 1.067 -0.776", "H -1.450 -1.036 2.590", "H -3.370 1.233 0.439", "H -0.685 0.318 2.715", "H -2.370 -3.012 -3.210", "H -0.681 -3.184 2.750", "H -1.115 -2.783 1.308"], "intermediate 1": ["C 3.507 1.105 -0.706", "N 2.343 1.282 0.208", "Si 1.773 2.994 0.347", "Si 0.808 -0.002 -0.103", "O 0.028 0.934 1.017", "O 0.846 0.479 -1.696", "O 1.812 -1.189 0.441", "O -2.025 -1.781 1.522", "P -1.619 -2.119 0.029", "O -1.192 -3.541 -0.050", "O -2.903 -1.918 -0.873", "O -0.598 -1.075 -0.446", "O -2.685 0.777 1.508", "O -3.767 0.608 -1.006", "O 1.476 -3.843 -0.093", "H 4.391 1.629 -0.314", "H 3.734 0.036 -0.804", "H 3.264 1.508 -1.697", "H 1.407 3.281 1.746", "H 2.932 3.838 -0.036", "H 0.669 3.242 -0.597", "H -0.941 0.864 1.153", "H 0.174 0.050 -2.245", "H 1.623 -2.139 0.250", "H -2.336 -0.837 1.652", "H -3.146 1.287 2.191", "H 2.656 1.000 1.144", "H -3.321 1.152 -1.675", "H -3.200 0.870 0.673", "H -4.717 0.707 -1.184", "H -3.231 -0.977 -0.958", "H 0.485 -3.848 -0.069", "H 1.752 -4.374 0.669"], "saddle 2": ["C 3.711 0.927 -0.521", "N 2.501 1.321 0.229", "Si 2.029 3.022 0.146", "Si 0.599 -0.156 -0.143", "O -0.081 1.048 0.730", "O 0.872 0.089 -1.749", "O 1.588 -1.163 0.678", "O -2.267 -1.553 1.560", "P -1.828 -2.123 0.154", "O -1.397 -3.536 0.293", "O -3.063 -2.035 -0.820", "O -0.770 -1.160 -0.436", "O -2.795 1.001 1.169", "O -3.902 0.448 -1.280", "O 1.290 -3.831 0.430", "H 4.627 1.387 -0.116", "H 3.825 -0.166 -0.496", "H 3.623 1.237 -1.575", "H 1.148 3.235 -1.024", "H 1.367 3.427 1.402", "H 3.247 3.856 -0.046", "H -1.057 1.052 0.862", "H 1.637 0.613 -2.016", "H 1.470 -2.145 0.582", "H -2.541 -0.587 1.544", "H -3.255 1.612 1.765", "H 2.611 1.030 1.203", "H -3.471 0.879 -2.036", "H -3.302 0.976 0.324", "H -4.856 0.530 -1.445", "H -3.390 -1.109 -1.027", "H 1.530 -4.283 1.254", "H 0.301 -3.843 0.405"], "the products' complex": ["C 0.345 -2.499 1.473", "N 0.827 -1.851 0.217", "Si 1.582 -2.953 -1.028", "Si 0.852 1.832 0.855", "O 2.032 0.765 0.498", "O 0.022 1.348 2.161", "O 1.555 3.277 1.140", "O -2.158 1.789 -1.921", "P -0.826 1.016 -1.551", "O 0.053 0.973 -2.761", "O -1.147 -0.305 -0.884", "O -0.158 1.976 -0.444", "O -3.790 1.952 0.148", "O 2.686 0.870 -2.080", "O -2.275 0.089 1.513", "H 1.182 -3.005 1.971", "H -0.438 -3.228 1.226", "H -0.066 -1.726 2.133", "H 1.959 -2.080 -2.155", "H 0.535 -3.930 -1.379", "H 2.745 -3.580 -0.372", "H 2.385 0.786 -0.441", "H 1.484 -1.082 0.459", "H 1.008 4.017 1.443", "H -2.808 1.877 -1.153", "H -3.359 1.322 0.773", "H 0.026 -1.325 -0.234", "H -0.828 0.851 2.031", "H -3.733 2.819 0.579", "H 1.758 0.875 -2.434", "H 3.079 0.047 -2.406", "H -2.594 -0.691 1.991", "H -1.936 -0.230 0.635"]}, "notes_on_the_results": {"doubts": ["For saddle 2: a further imaginary mode of 109i cm⁻¹ remained, though it was pushed along that mode and relaxed again."]}, "run_times": ["search by a learned potential (OrbMol-v2) plus a model of solvation (33 atoms): 1,011 s on 32 vCPUs (AMD EPYC).", "convergence of saddles, with the descents to their ends, by B3LYP-D4 in C-PCM water, in PySCF, 5 runs (33 atoms): 749 to 1,659 s each on 16 vCPUs (AMD EPYC).", "relaxation of the lowest candidates by B3LYP-D4 in C-PCM water, in PySCF, 3 runs (33 atoms): 678 to 876 s each on 16 vCPUs (AMD EPYC, Intel Xeon).", "vibrations by B3LYP-D4 in C-PCM water, in PySCF, 5 runs (33 atoms): 1,089 to 1,488 s each on 32 vCPUs (AMD EPYC).", "def2-TZVPD single points in PySCF, in four functionals in SMD water, and in ωB97M-V also in C-PCM and a vacuum, 7 runs (33 atoms): 815 to 1,174 s each on 8 vCPUs (AMD EPYC).", "search by a learned potential (OrbMol-v2) plus a model of solvation, 3 runs (14 to 17 atoms): 189 to 428 s each on 16 vCPUs (AMD EPYC, Intel Xeon).", "relaxation of the lowest candidates by B3LYP-D4 in C-PCM water, in PySCF, 4 runs (8 to 17 atoms): 29 to 276 s each on 4 vCPUs (AMD EPYC).", "vibrations by B3LYP-D4 in C-PCM water, in PySCF, 3 runs (14 to 17 atoms): 153 to 212 s each on 16 vCPUs (AMD EPYC).", "search by a learned potential (OrbMol-v2) plus a model of solvation, 2 runs (8 to 10 atoms): 29 to 161 s each on 4 vCPUs (AMD EPYC).", "vibrations by B3LYP-D4 in C-PCM water, in PySCF, 2 runs (8 to 10 atoms): 79 to 92 s each on 4 vCPUs (AMD EPYC).", "relaxation of the lowest candidates by B3LYP-D4 in C-PCM water, in PySCF (14 atoms): 173 s on 8 vCPUs (Intel Xeon).", "def2-TZVPD single points in PySCF, in four functionals in SMD water, and in ωB97M-V also in C-PCM and a vacuum, 5 runs (8 to 17 atoms): 55 to 254 s each on 4 vCPUs (AMD EPYC, Intel Xeon)."]}